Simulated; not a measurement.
{"formula": "La2RhSi3", "space_group": "P6/mmm", "property": "electric field gradients and quadrupole couplings", "method": {"name": "r²SCAN", "program": "dft", "known_error": "In our tests on 74 crystals, 83 quadrupole couplings of various elements lay typically 10% from the measured ones, and within 25% four times in five, though small ones can be far off."}, "notes": ["The gradients are for atoms at rest. Vzz is the tensor's principal value of largest size. A coupling is the size of eQVzz/h, for the isotope's tabulated quadrupole moment Q (Stone, IAEA, INDC(NDS)-0833, 2021). A site's number counts its element's sites in the structure's order."], "caution": "Some of these results are doubtful; see the notes after them.", "structure": {"cell": {"a": 8.293, "c": 4.37}, "sites": [["La", "1a", 0, 0, 0], ["La", "3f", 0.5, 0, 0], ["Rh", "2d", "1/3", "2/3", 0.5], ["Si", "6m", 0.1667, 0.3334, 0.5]], "relaxed_in": "r²SCAN", "starting_structure": "a calculated one from the Materials Project"}, "values": {"sites": {"La1": {"Vzz_1e21_V_per_m2": 1.96, "asymmetry": 0.0, "Vzz_axis": "along c", "isotope": "139La", "quadrupole_coupling_size_MHz": 9.75, "highest_NQR_line_MHz": 2.09}, "La2": {"Vzz_1e21_V_per_m2": -7.5, "asymmetry": 0.2, "Vzz_axis": "along c", "isotope": "139La", "quadrupole_coupling_size_MHz": 37.3, "highest_NQR_line_MHz": 7.97}, "Rh": {"Vzz_1e21_V_per_m2": 15.8, "asymmetry": 0.0}, "Si": {"Vzz_1e21_V_per_m2": 1.77, "asymmetry": 0.89}}}, "ground_state": {"method": "r²SCAN", "program": "dft", "energy_above_hull_meV_per_atom": 0, "magnetic_order": "none"}, "notes_on_the_results": {"notes": ["At Rh and Si, a coarser mesh of k-points may change the gradient by up to a quarter, or by 0.04 × 10²¹ V/m² where it is small.", "Where the asymmetry is near 1, Vzz's sign and axis say little.", "The remaining notes are on the crystal's structure and ground state.", "The crystal's relaxation began in space group P6_3/mmc with 24 atoms in the primitive cell, and ended within 0.03 Å of the higher symmetry of space group P6/mmm."]}, "run_times": {"this_property": ["r²SCAN single point with electric field gradients (12 atoms, 960 k-points): 9 s on 16 vCPUs (AMD EPYC).", "r²SCAN single point with electric field gradients (12 atoms, 396 k-points): 20 s on 4 vCPUs (AMD EPYC).", "Together these used 3.7 vCPU-minutes."]}}